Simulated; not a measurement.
{"formula": "BaPd2As2", "space_group": "P4/mmm", "property": "surface energy and work function", "of": {"face": "(1 0 1)", "termination": "half a plane of Pd, with As at 0.96 Å beneath it as cut"}, "method": {"name": "r²SCAN on a slab", "program": "dft", "known_error": "In our r²SCAN tests, work functions were 0.2 eV too low on average and up to 0.7 (37 faces of 16 crystals), and five elements' mean surface energies within 21% of measurement; compounds' are untested."}, "notes": ["The surface stress is rough: in our test on one face of a metal, it went from 0.8 to 1.9 N/m with the mesh and the thickness.", "The cut leaves half of one plane on each side, and a face that ends in a whole plane can have very different values.", "The cut breaks 12.6 Ba–As (3.48 Å), 6.3 Pd–As (2.56 Å) and 6.3 Pd–Pd (3.09 Å) bonds per nm², for the two new faces together.", "The slab is bare and stoichiometric. A learned potential (PET-OMat) chose its cut and starting positions, from which r²SCAN relaxed it. A reconstruction may have been missed, and no other thickness was tried."], "values": {"surface_energy_J_per_m2": 0.79, "work_function_eV": 3.81, "tensile_surface_stress_averaged_over_directions_N_per_m": 0.9, "outer_atoms_move_out_from_slab_middle_A": {"Pd": -0.23}}, "structure": {"cell": {"a": 4.376, "c": 5.822}, "sites": [["Ba", "1a", 0, 0, 0], ["Pd", "2e", 0, 0.5, 0.5], ["As", "2h", 0.5, 0.5, 0.2729]], "relaxed_in": "r²SCAN", "starting_structure": "a calculated one from the Materials Project", "slab": {"atoms": 50, "thickness_A": 17.5, "surface_cell": {"a": 4.38, "b": 14.57, "gamma": 90.0}}}, "ground_state": {"method": "r²SCAN", "program": "dft", "energy_above_hull_meV_per_atom": 0, "magnetic_order": "none"}, "notes_on_the_results": {"notes": ["Another cut of this face gives 0.79 J/m², as the mean of its two sides."]}, "run_times": {"this_property": ["The learned potential PET-OMat, first guess at the structure, which DFT may not use (5 atoms): 11 s on 4 vCPUs (Intel Xeon).", "The learned potential PET-OMat, screening and relaxations of candidate slabs, 3 runs (at most 112 atoms): from 41 s (1 face) to 1.8 min (12 faces) on 16 vCPUs, summing to 3.5 min.", "r²SCAN relaxation in a fixed cell (30 atoms, 36 k-points, cell with vacuum, 6 steps): 7.2 min on 4 vCPUs (AMD EPYC 7571).", "r²SCAN relaxation in a fixed cell, 4 runs (cell with vacuum): from 43 s (20 atoms, 63 k-points, 6 steps) to 99 s (50 atoms, 27 k-points, 6 steps) on 16 vCPUs (AMD EPYC), summing to 4.8 min.", "r²SCAN single point, 4 runs: from 37 s (5 atoms, 1,950 k-points) to 4.0 min (30 atoms, 81 k-points, cell with vacuum) on 4 vCPUs, summing to 6.2 min.", "r²SCAN single point, 6 runs: from 20 s (10 atoms, 975 k-points) to 1.8 min (50 atoms, 52 k-points, cell with vacuum) on 16 vCPUs (AMD EPYC), summing to 5.6 min.", "Together these used 4.6 vCPU-hours.", "These runs were for 5 cuts of its faces together."]}}